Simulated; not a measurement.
{"formula": "Cu2WSe4", "space_group": "P-42m", "property": "Seebeck coefficient against doping and temperature", "of": {"carriers": "holes"}, "method": {"name": "Boltzmann equation at a constant relaxation time, on HSE06's bands with spin–orbit coupling, as our own script fitted them to its levels and r²SCAN's", "program": "The DFT code and BoltzTraP2 26.3.1", "known_error": "In our only tests with gaps over 1 eV in r²SCAN, on three oxides and TiCoSb, whose gaps reach 2.2 eV, it fell short of all 14 measured coefficients, typically by a third."}, "notes": ["BoltzTraP2 interpolated the bands from 197 k-points that symmetry leaves distinct, and misses further points near the edges by about 1 meV.", "Each mass is that of one parabolic band with as many holes and the same conductivity or Seebeck coefficient.", "The values without an axis are for grains of all orientations side by side.", "While one sign of carrier conducts, the coefficient depends on how the relaxation time changes with energy, and not on its length. The second set of values has scattering in proportion to the density of states, which in doped crystals missed measurements by more, nearly always falling short, and sometimes had the wrong sign.", "Doping only moves the Fermi level in the static crystal's bands, which is crude at 10²¹ per cm³. Phonon drag and polarons are left out, and whether the crystal can be so doped or so heated isn't calculated.", "The remaining notes are on the crystal's structure and ground state.", "r²SCAN+rVV10 puts Cu's and Ag's filled d levels too high, so such a compound's gap is typically 0.6 to 1.1 eV too narrow, and can close."], "caution": "Some of these results are doubtful; see the notes after them.", "values": {"net_doping_per_cm3": [1e+18, 1e+19, 1e+20, 1e+21], "seebeck_coefficient_microvolt_per_K": {"300 K": [563, 367, 189, 72], "600 K": [678, 480, 288, 122], "900 K": [734, 536, 340, 156]}, "seebeck_coefficient_with_scattering_by_density_of_states_microvolt_per_K": {"300 K": [469, 276, 112, 37], "600 K": [588, 391, 204, 75], "900 K": [656, 459, 266, 104]}, "seebeck_coefficient_by_axis_microvolt_per_K": {"a": {"300 K": [572, 376, 196, 71], "600 K": [683, 485, 291, 122], "900 K": [737, 539, 343, 159]}, "c": {"300 K": [543, 347, 171, 75], "600 K": [665, 467, 277, 119], "900 K": [724, 526, 331, 149]}}, "conductivity_over_relaxation_time_1e18_per_ohm_m_s": {"300 K": [0.031, 0.31, 3.1, 28], "600 K": [0.029, 0.29, 2.9, 26], "900 K": [0.026, 0.26, 2.6, 24]}, "conductivity_over_relaxation_time_by_axis_1e18_per_ohm_m_s": {"a": {"300 K": [0.032, 0.32, 3.3, 31], "600 K": [0.032, 0.32, 3.2, 29], "900 K": [0.029, 0.29, 2.9, 27]}, "c": {"300 K": [0.029, 0.29, 2.7, 21], "600 K": [0.024, 0.24, 2.3, 20], "900 K": [0.021, 0.21, 2.0, 18]}}, "undoped_seebeck_coefficient_microvolt_per_K": {"900 K": 66}, "undoped_seebeck_coefficient_with_scattering_by_density_of_states_microvolt_per_K": {"900 K": -139}, "undoped_seebeck_coefficient_by_axis_microvolt_per_K": {"a": {"900 K": 256}, "c": {"900 K": -268}}, "undoped_conductivity_over_relaxation_time_1e18_per_ohm_m_s": {"900 K": 0.00058}, "undoped_conductivity_over_relaxation_time_by_axis_1e18_per_ohm_m_s": {"a": {"900 K": 0.00055}, "c": {"900 K": 0.00063}}, "undoped_carriers_of_each_sign_per_cm3": {"900 K": 1.1e+16}, "fermi_level_below_the_valence_band_top_eV": {"300 K": [-0.09, -0.03, 0.04, 0.18], "600 K": [-0.26, -0.14, -0.01, 0.16], "900 K": [-0.45, -0.27, -0.09, 0.13]}, "conductivity_mass_in_electron_masses": {"300 K": [0.91, 0.9, 0.9, 1.0], "600 K": [0.97, 0.97, 0.98, 1.1], "900 K": [1.1, 1.1, 1.1, 1.2]}, "seebeck_mass_in_electron_masses": {"300 K": [1.7, 1.7, 1.9, 2.5], "600 K": [2.1, 2.1, 2.1, 2.3], "900 K": [2.2, 2.2, 2.2, 2.2]}, "highest_power_factor_over_relaxation_time_1e10_W_per_m_K2_s": {"300 K": 15, "600 K": 39, "900 K": 59}, "doping_at_that_power_factor_per_cm3": {"300 K": 6e+20, "600 K": 7e+20, "900 K": 9e+20}, "seebeck_coefficient_at_that_power_factor_microvolt_per_K": {"300 K": 93, "600 K": 142, "900 K": 165}, "with_a_coefficient_of_at_least_100_microvolt_per_K": {"highest_power_factor_over_relaxation_time_1e10_W_per_m_K2_s": {"300 K": 15}, "doping_at_that_power_factor_per_cm3": {"300 K": 5e+20}, "seebeck_coefficient_at_that_power_factor_microvolt_per_K": {"300 K": 101}}, "gap_of_these_bands_eV": 1.59}, "structure": {"cell": {"a": 5.511, "c": 5.514}, "sites": [["Cu", "2e", 0.5, 0, 0], ["W", "1a", 0, 0, 0], ["Se", "4n", 0.2433, 0.2433, 0.2559]], "relaxed_in": "r²SCAN+rVV10", "starting_structure": "a calculated one from the Alexandria database"}, "ground_state": {"method": "r²SCAN+rVV10", "program": "dft", "energy_above_hull_meV_per_atom": 14, "magnetic_order": "none"}, "notes_on_the_results": {"notes": ["The bands are r²SCAN's, corrected by a fit to HSE06's own levels at 48 k-points. Near the edges the fit misses a point that is left out of it by about 7 meV, on average.", "The bands have a gap of 1.59 eV, against a gap of 1.06 eV in r²SCAN with spin–orbit coupling.", "Within 0.3 eV of their top, the valence bands have maxima at A (one valley, shared by 2 bands) and at A (one valley, 0.15 eV lower). Valleys with a barrier of under 15 meV between them count as one.", "The undoped values hang on the gap, and the coefficient above all on the assumption that electrons and holes have the same relaxation time. At 900 K the two sets disagree even in its sign, so the bands alone don't settle it. At 900 K they hold only for a perfect crystal, since a real one's defects can outnumber so few carriers. At 300 and 600 K the gap is too wide for the sums to give them.", "The highest power factor is sought among the dopings of 10¹⁷ to 10²¹ per cm³ that give the coefficient the carriers' own sign, and leave the Fermi level within 0.5 eV of the gap. At 300 K its coefficient is under 100 μV/K in size, so the carriers' own conduction of heat would leave a poor thermoelectric.", "The remaining notes are on the crystal's structure and ground state.", "Another structure of this formula, one from the Materials Project in space group I-42m, lies 8 meV per atom below the crystal."]}, "run_times": {"this_property": ["r²SCAN single point, 2 runs (7 atoms): 7 s (48 k-points) and 16 s (250 k-points) on 4 vCPUs (AMD EPYC).", "r²SCAN single point with band energies, 2 runs (7 atoms, 48 k-points): 15 s (bands at 59 k-points) and 19 s (bands at 22 k-points) on 4 vCPUs (AMD EPYC).", "r²SCAN+SOC single point with band energies, 4 runs (7 atoms, 48 k-points): from 23 s (bands at 36 k-points) to 38 s (bands at 64 k-points) on 16 vCPUs (Intel Xeon), summing to 2.0 min.", "r²SCAN+SOC single point with band energies, 3 runs (7 atoms, 48 k-points): from 15 s (bands at 6 k-points) to 20 s (bands at 13 k-points) on 4 vCPUs (AMD EPYC), summing to 50 s.", "Gaussian-process model of a hybrid's correction to the bands, 4 runs: 2 s each on 4 vCPUs (AMD EPYC), summing to 8 s.", "HSE06+SOC single point with band energies, 3 runs (7 atoms, 3×3×3 k-mesh, light settings): from 1.9 min (bands at 12 k-points) to 4.2 min (bands at 18 k-points) on 16 vCPUs (Intel Xeon), summing to 9.3 min.", "BoltzTraP2, band interpolation and Boltzmann transport (7 atoms, 14 bands, 197 irreducible k-points): 7 s on 4 vCPUs (AMD EPYC).", "BoltzTraP2, band interpolation and search for valleys (7 atoms, 14 bands, 197 irreducible k-points): 3 s on 4 vCPUs (AMD EPYC).", "Together these used 3.2 vCPU-hours."]}}